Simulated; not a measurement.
{"material": "HfO2, as a (111) film at +3% biaxial strain", "wanted": "its permittivity, stiffness and piezoelectric constants", "series": ["Fluorite oxides, in a cell of 32 formula units, as a (111) film at +3% strain: the host changes", "HfO2, in a cell of 32 formula units, as a film at +3% strain: the film's plane changes", "HfO2, in a cell of 32 formula units, as a (111) film: the strain changes"], "method": "Plane-wave PAW DFT in our DFT code, at 0 K, in a neutral periodic cell of 32 formula units, Hf32O64, with a smooth cutoff centred at 570 eV (510 in HSE06). Structures were searched with the learned potential PET-MAD, and relaxed on the forces of r²SCAN+rVV10. The film is a bulk cell with no surfaces, whose plane is held at this strain from the same composition's stress-free polar phase (positive is tensile). It can stretch and shear out of that plane. The other phases are clamped to that plane, each in the lowest of the orientations that fit it best. One that wasn't found may last in an orientation that fits less well. Values in r²SCAN, PBEsol and LDA are each relaxed again in that functional, on its own lattice. Gaps are between the last filled and the first empty level on four k-points that include Γ, after a search for lower electronic states, and HSE06's are on the r²SCAN+rVV10 structures. Optical permittivities and Born charges are by perturbation theory, on k-points that our DFT code refines. The ions' harmonic response, the stiffness and the Berry phases are by finite differences on the k-point (¼, ¼, ¼).", "definitions": "Permittivities are relative and at fixed strain, stiffnesses are at fixed field, and piezoelectric constants are the proper ones. All are those of one domain, with no part from moving walls, hopping defects or a change of phase. Axes 1, 2 and 3 are x, y and z, which lie along or near each cell's a, b and c. In the polar phase a is the long axis, and c points along the polarisation as counted from the fluorite structure. The tetragonal phase has a cell like the fluorite's, and its fourfold axis is that of its largest shift, which is usually a. d33f is along the normal of the film, with the plane across it clamped. A mean is a third of the trace. Stiffnesses are the slopes of the stress in the strained state, and C13 is that of σ3. The effective polar frequency is that at which one vibration with all the Born charges' strength would give the ions' part of the permittivity. The shifts are means along axis 3, for a field or a strain along it, and linearity is tested only there. Coordinations are Hoppe's effective ones.", "known_errors": ["Mean errors of r²SCAN+rVV10 against measurements at room temperature, with marks that were set beforehand: monoclinic and polar fluorites' static permittivity, 17% on 4 values (mark 25%); bulk yttria-stabilised zirconia's static permittivity, 21% on 4 values (mark 20%) and 44% on 1 change with doping, which misses; doped tetragonal and cubic films' static permittivity, 41% on 6 values (mark 25%), which misses; yttria-stabilised zirconia's optical permittivity, 9% on 1 value (mark 10%).", "For HfO2 and its alloys alone, the sizes were off by these amounts: static permittivity −31 to +145% (8 values).", "For ZrO2 and its alloys alone, the sizes were off by these amounts: static permittivity −11 to +27% (6 values); optical permittivity +9% (1 value).", "Laboratories differ by up to about half on these permittivities. Stiffnesses, piezoelectric constants, strained films and uncompensated vacancies weren't checked against measurements.", "Against denser k-meshes, in one or two doped cells, the semilocal permittivities, stiffnesses and e33 moved by 0.2% at most, and the shears' e by under 2%, but the one k-point splits tetragonal HfO2's two equal principal values by up to 6%.", "In 16 polar cells VASP, along our DFT code's patterns of shifts, differed on average by 2.9% in the ions' part of ε33, 3.7% in e33 and 0.6% in C33.", "In 3 doped hafnias, the standard deviation between two or three quasi-random arrangements was 0 to 2% in the monoclinic phase's mean static permittivity, 1 to 5% in the polar one's, 18 to 39% in the tetragonal one's and 7 to 43% in e33.", "In 5 doped zirconias, the standard deviation between two or three quasi-random arrangements was 0 to 1% in the monoclinic phase's mean static permittivity, 1 to 10% in the polar one's, 2 to 7% in the tetragonal one's and 3 to 32% in e33."], "phases": {"polar orthorhombic (Pca2₁)": {"mean_static_permittivity": {"r²SCAN+rVV10": 25.2, "r²SCAN": 26.9, "PBEsol": 27.0, "LDA": 24.9}, "static_permittivity_normal_to_the_film": {"r²SCAN+rVV10": 22.7, "r²SCAN": 23.9, "PBEsol": 24.2, "LDA": 22.7}, "static_permittivity_11_22_33": {"r²SCAN+rVV10": [20.4, 27.7, 27.6], "r²SCAN": [20.6, 29.7, 30.4], "PBEsol": [21.8, 30.1, 29.1], "LDA": [20.9, 27.8, 26.1]}, "mean_optical_permittivity": {"r²SCAN+rVV10": 4.71, "r²SCAN": 4.68, "PBEsol": 5.11, "LDA": 5.14}, "e33_C_per_m2": {"r²SCAN+rVV10": -1.79, "r²SCAN": -2.23, "PBEsol": -1.75, "LDA": -1.54}, "e31_C_per_m2": {"r²SCAN+rVV10": -3.56, "r²SCAN": -4.8, "PBEsol": -3.51, "LDA": -2.55}, "e32_C_per_m2": {"r²SCAN+rVV10": -2.05, "r²SCAN": -2.51, "PBEsol": -2.05, "LDA": -1.72}, "e15_C_per_m2": {"r²SCAN+rVV10": -0.62, "r²SCAN": -0.82, "PBEsol": -0.61, "LDA": -0.42}, "e24_C_per_m2": {"r²SCAN+rVV10": 0.63, "r²SCAN": 0.56, "PBEsol": 0.69, "LDA": 0.78}, "d33f_pm_per_V": {"r²SCAN+rVV10": -0.38, "r²SCAN": -0.69, "PBEsol": -0.08, "LDA": 0.24}, "C11_C22_C33_GPa": {"r²SCAN+rVV10": [250, 382, 381], "r²SCAN": [165, 366, 366], "PBEsol": [242, 363, 364], "LDA": [317, 390, 387]}, "C23_C13_C12_GPa": {"r²SCAN+rVV10": [105, 53, 80], "r²SCAN": [93, 16, 44], "PBEsol": [103, 55, 78], "LDA": [117, 86, 111]}, "C44_C55_C66_GPa": {"r²SCAN+rVV10": [86, 56, 108], "r²SCAN": [83, 33, 98], "PBEsol": [79, 50, 100], "LDA": [85, 68, 114]}, "gap_eV": {"r²SCAN+rVV10": 4.92, "r²SCAN": 4.95, "PBEsol": 4.34, "LDA": 4.28, "HSE06": 6.09}, "lattice_constants_A": {"r²SCAN+rVV10": [5.307, 5.083, 5.091], "r²SCAN": [5.326, 5.095, 5.105], "PBEsol": [5.303, 5.082, 5.088], "LDA": [5.253, 5.041, 5.044]}, "what_explains_them_in_r²SCAN+rVV10": {"angles_deg": [92.2, 92.0, 91.9], "volume_per_cation_site_A3": 34.27, "density_g_per_cm3": 10.198, "by_element": {"Hf": {"coordination": 6.6, "bond_A": 2.142, "bader_charge_e": 2.74, "mean_born_charge_e": 5.2, "shift_against_O_pm_per_MV_per_cm": 0.95, "shift_against_O_pm_per_percent_of_strain": -1.23}, "O": {"coordination": 3.3, "bond_A": 2.143, "bader_charge_e": -1.37, "mean_born_charge_e": -2.6}}, "mean_stress_in_the_plane_GPa": 9.5, "anions'_mean_polar_shift_A": 0.248, "effective_polar_frequency_per_cm": 272, "ions'_part_of_the_permittivity_33": {"linear": 22.9, "between fields of ±1 MV/cm": 22.9}, "with_the_ions_clamped": {"e33_C_per_m2": 0.59, "C33_GPa": 432}, "ions'_part_of_e33_C_per_m2": {"linear": -2.39, "between strains of ±0.5%": -2.39}}}, "tetragonal (P4₂/nmc)": {"not_found": "It distorted past our own limits for counting it as that phase. It ended 0.34 Å rms from the pure tetragonal phase, with 0 atoms over 0.7 Å from its sites, and 43% of the way to the polar phase."}, "monoclinic (P2₁/c)": {"orientation": "It has its long axis (when stress-free) at about 55° to the film's normal, its twofold axis at about 55° to the film's normal and the normal within its obtuse angle.", "mean_static_permittivity": {"r²SCAN+rVV10": 18.6, "r²SCAN": 18.9, "PBEsol": 19.6, "LDA": 18.7}, "static_permittivity_normal_to_the_film": {"r²SCAN+rVV10": 18.9, "r²SCAN": 19.2, "PBEsol": 19.8, "LDA": 18.9}, "static_permittivity's_principal_values": {"r²SCAN+rVV10": [15.1, 19.4, 21.1], "r²SCAN": [15.2, 19.9, 21.7], "PBEsol": [15.7, 20.6, 22.3], "LDA": [15.1, 19.7, 21.2]}, "mean_optical_permittivity": {"r²SCAN+rVV10": 4.69, "r²SCAN": 4.66, "PBEsol": 5.09, "LDA": 5.11}, "gap_eV": {"r²SCAN+rVV10": 4.76, "r²SCAN": 4.77, "PBEsol": 4.15, "LDA": 4.12, "HSE06": 5.9}, "lattice_constants_A": {"r²SCAN+rVV10": [5.123, 5.321, 4.956], "r²SCAN": [5.145, 5.329, 4.971], "PBEsol": [5.122, 5.323, 4.951], "LDA": [5.072, 5.284, 4.908]}, "what_explains_them_in_r²SCAN+rVV10": {"angles_deg": [90.9, 95.9, 91.3], "volume_per_cation_site_A3": 33.58, "density_g_per_cm3": 10.407, "by_element": {"Hf": {"coordination": 6.7, "bond_A": 2.129, "bader_charge_e": 2.72, "mean_born_charge_e": 5.15, "shift_against_O_pm_per_MV_per_cm": 0.55}, "O": {"coordination": 3.4, "bond_A": 2.127, "bader_charge_e": -1.36, "mean_born_charge_e": -2.58}}, "mean_stress_in_the_plane_GPa": 0.6, "effective_polar_frequency_per_cm": 335, "ions'_part_of_the_permittivity_33": {"linear": 15.1, "between fields of ±1 MV/cm": 15.1}}}}, "changes": {"from": "HfO2, as a (111) film at 0% biaxial strain", "the polar phase's static permittivity normal to the film": {"r²SCAN+rVV10": 1.7, "r²SCAN": 2.2, "PBEsol": 1.9, "LDA": 1.5, "methods_agree_on_the_sign": "yes"}, "the polar phase's e33, in C/m²": {"r²SCAN+rVV10": -0.39, "r²SCAN": -0.95, "PBEsol": -0.41, "LDA": -0.07, "methods_agree_on_the_sign": "yes"}, "the polar phase's d33 with its plane clamped, in pm/V": {"r²SCAN+rVV10": 1.4, "r²SCAN": 1.29, "PBEsol": 1.66, "LDA": 1.69, "methods_agree_on_the_sign": "yes"}}, "r²SCAN+rVV10_structure_of_the_polar_phase": {"cell_A": [[10.611, -0.176, -0.209], [-0.165, 10.163, -0.209], [-0.165, -0.176, 10.18]], "fractional_positions": {"Hf": "0.9837 0.9893 0.0007; 0.9837 0.9893 0.5007; 0.0147 0.7565 0.7470; 0.0147 0.7565 0.2470; 0.9837 0.4893 0.0007; 0.9837 0.4893 0.5007; 0.0147 0.2565 0.7470; 0.0147 0.2565 0.2470; 0.7671 0.9959 0.7511; 0.7671 0.9959 0.2511; 0.7345 0.7581 0.0014; 0.7345 0.7581 0.5014; 0.7671 0.4959 0.7511; 0.7671 0.4959 0.2511; 0.7345 0.2581 0.0014; 0.7345 0.2581 0.5014; 0.4837 0.9893 0.0007; 0.4837 0.9893 0.5007; 0.5147 0.7565 0.7470; 0.5147 0.7565 0.2470; 0.4837 0.4893 0.0007; 0.4837 0.4893 0.5007; 0.5147 0.2565 0.7470; 0.5147 0.2565 0.2470; 0.2671 0.9959 0.7511; 0.2671 0.9959 0.2511; 0.2345 0.7581 0.0014; 0.2345 0.7581 0.5014; 0.2671 0.4959 0.7511; 0.2671 0.4959 0.2511; 0.2345 0.2581 0.0014; 0.2345 0.2581 0.5014", "O": "0.8584 0.8608 0.8755; 0.8871 0.8603 0.6265; 0.8584 0.8608 0.3755; 0.8871 0.8603 0.1265; 0.9336 0.5959 0.8282; 0.8201 0.5955 0.5765; 0.9336 0.5959 0.3282; 0.8201 0.5955 0.0765; 0.8584 0.3608 0.8755; 0.8871 0.3603 0.6265; 0.8584 0.3608 0.3755; 0.8871 0.3603 0.1265; 0.9336 0.0959 0.8282; 0.8201 0.0955 0.5765; 0.9336 0.0959 0.3282; 0.8201 0.0955 0.0765; 0.6102 0.8920 0.8766; 0.6364 0.8937 0.6253; 0.6102 0.8920 0.3766; 0.6363 0.8937 0.1253; 0.6815 0.6577 0.8231; 0.5709 0.6582 0.5741; 0.6815 0.6577 0.3231; 0.5709 0.6582 0.0741; 0.6102 0.3920 0.8766; 0.6363 0.3937 0.6252; 0.6102 0.3920 0.3766; 0.6364 0.3937 0.1253; 0.6815 0.1577 0.8231; 0.5709 0.1582 0.5741; 0.6815 0.1577 0.3231; 0.5709 0.1582 0.0741; 0.3584 0.8608 0.8755; 0.3871 0.8603 0.6265; 0.3584 0.8608 0.3755; 0.3871 0.8603 0.1265; 0.4336 0.5959 0.8282; 0.3201 0.5955 0.5765; 0.4336 0.5959 0.3282; 0.3201 0.5955 0.0765; 0.3584 0.3608 0.8755; 0.3871 0.3603 0.6265; 0.3584 0.3608 0.3755; 0.3871 0.3603 0.1265; 0.4336 0.0959 0.8282; 0.3201 0.0955 0.5765; 0.4336 0.0959 0.3282; 0.3201 0.0955 0.0765; 0.1102 0.8920 0.8766; 0.1364 0.8937 0.6253; 0.1102 0.8920 0.3766; 0.1363 0.8937 0.1253; 0.1815 0.6577 0.8231; 0.0709 0.6582 0.5741; 0.1815 0.6577 0.3231; 0.0709 0.6582 0.0741; 0.1102 0.3920 0.8766; 0.1363 0.3937 0.6252; 0.1102 0.3920 0.3766; 0.1364 0.3937 0.1253; 0.1815 0.1577 0.8231; 0.0709 0.1582 0.5741; 0.1815 0.1577 0.3231; 0.0709 0.1582 0.0741"}}, "run_times": ["one phase's search with PET-MAD, and its r²SCAN+rVV10 relaxations in our DFT code, 3 runs (96 atoms): 83 to 106 s each on 4 vCPUs (AMD EPYC).", "one phase's r²SCAN+rVV10 relaxations in our DFT code as a clamped film, with starts and steps from PET-MAD, 3 runs (96 atoms): 83 to 276 s each on 4 vCPUs (AMD EPYC).", "r²SCAN+rVV10 relaxations and responses to fields and strains, for 2 phases, in our DFT code (96 atoms): 3,547 s on 8 vCPUs (AMD EPYC).", "the phases relaxed again in r²SCAN, in our DFT code, with steps from PET-MAD (96 atoms): 199 s on 4 vCPUs (AMD EPYC).", "r²SCAN relaxations and responses to fields and strains, for 2 phases, in our DFT code (96 atoms): 2,319 s on 8 vCPUs (AMD EPYC).", "the phases relaxed again in PBEsol, in our DFT code, with steps from PET-MAD (96 atoms): 140 s on 4 vCPUs (AMD EPYC).", "PBEsol relaxations and responses to fields and strains, for 2 phases, in our DFT code (96 atoms): 1,527 s on 8 vCPUs (AMD EPYC).", "the phases relaxed again in LDA, in our DFT code, with steps from PET-MAD (96 atoms): 145 s on 4 vCPUs (AMD EPYC).", "LDA relaxations and responses to fields and strains, for 2 phases, in our DFT code (96 atoms): 1,685 s on 8 vCPUs (AMD EPYC).", "HSE06 single points in our DFT code, with a search for lower electronic states (96 atoms): 30 s on one H200."]}